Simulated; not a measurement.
{"formula": "SrCa3Co", "space_group": "P2_1/m", "property": "relaxed structure and formation energy", "method": {"name": "r²SCAN", "program": "dft", "known_error": "On magnetic metals in our tests, it missed measured formation enthalpies by 0.08 eV per atom and volumes by 2% on average. Its competing phases and elements may have used any of our builds. Put on one zero, their energies agreed within 0.13 meV per atom in nine of ten, but about one magnetic run in fifty ended in another state."}, "notes": ["A learned potential took the relaxation's first steps, and DFT finished it. No distortion of lower symmetry was looked for, except any that an order of spins or orbitals brings, so the crystal may be unstable against one.", "The hull is built from a list of measured and predicted phases of these elements, in the same method. Most of those were relaxed by a learned potential and then loosely by DFT, which in a few left the potential's cell as it was.", "In our tests the cohesive energies of 22 transition metals missed by 0.4 eV per atom on average, and a compound carries its elements' errors in proportion.", "The states at the Fermi level are averaged over about 0.1 eV.", "A label such as Ca1 counts that element's sites, in the structure's order.", "Our list of phases has no other structure of this formula, so none was compared.", "r²SCAN puts the magnetic metals Cr, Fe and Co too low in energy beside many of their compounds, so one that has been made can seem unstable, most of all where that element is among its competing phases. In our tests, the formation energies of CoSb, Co₂P, Zr₂Co, HfCo₂, FeGe, FeSi and Cr₃Si lay about 0.1 to 0.2 eV per atom above measured ones, but those of Pt's alloys with Cr or Fe (CrPt₃, FePt, FePt₃ and Fe₃Pt) lay about as far below.", "r²SCAN can give a metal moments that are too large, or that the real one lacks, and can choose the wrong order."], "values": {"formation_energy_eV_per_atom": 0.1, "energy_above_hull_meV_per_atom": 103, "cohesive_energy_eV_per_atom": 2.45, "band_gap_eV": 0.0, "states_at_fermi_level_per_eV_per_atom": 0.71, "unenhanced_sommerfeld_coefficient_mJ_per_K2_per_mol_of_atoms": 1.66, "density_g_per_cm3": 2.3, "volume_Å3_per_atom": 38.54, "magnetic_order": "antiferromagnetic", "kind_of_order_is_decided_in_this_method": true, "net_moment_μB_per_formula_unit": 0.0, "dimensions_of_bonding": 3, "is_polar": false, "nearest_neighbours_Å": {"Co–Co": 2.28, "Ca–Co": 2.87, "Sr–Ca": 3.95}, "neighbours": {"Sr": "8 Ca at 3.95 to 4.41 Å and 4 Sr (2 at 4.09 and 2 at 4.36 Å)", "Ca1": "3 Co (1 at 2.87 and 2 at 3.10 Å), 6 Ca (2 at 3.61, 2 at 3.73 and 2 at 4.09 Å) and 3 Sr (1 at 3.96 and 2 at 4.17 Å)", "Ca2": "3 Co (1 at 3.03 and 2 at 3.14 Å), 6 Ca (2 at 3.73, 2 at 3.74 and 2 at 4.09 Å) and 3 Sr (2 at 4.37 and 1 at 4.41 Å) [1 more Ca at 4.22 Å]", "Ca3": "1 Co at 3.27 Å, 8 Ca at 3.61 to 4.09 Å and 2 Sr at 3.95 Å", "Co": "2 Co at 2.28 Å (128° apart) and 7 Ca at 2.87 to 3.27 Å"}, "lowest_mixture_of_other_formulas": [{"formula": "Ca", "share_of_atoms": 0.5}, {"formula": "Sr2Ca", "space_group": "P-3m1", "share_of_atoms": 0.3, "formation_energy_eV_per_atom": -0.01, "structure_is_from": "our own calculations"}, {"formula": "Co", "share_of_atoms": 0.2}], "energy_above_that_mixture_meV_per_atom": 103}, "structure": {"cell": {"a": 10.043, "b": 4.088, "c": 10.139, "beta": 112.2}, "sites": [["Sr", "2e", 0.139, 0.25, 0.4112], ["Ca", "2e", 0.2362, 0.25, 0.8277], ["Ca", "2e", 0.5006, 0.25, 0.2644], ["Ca", "2e", 0.8316, 0.25, 0.9103], ["Co", "2e", 0.5415, 0.25, 0.9837]], "relaxed_in": "r²SCAN", "before_relaxation": {"source": "a calculated one from the Alexandria database", "space_group": "P2_1/m", "cell": {"a": 9.722, "b": 4.071, "c": 10.119, "beta": 111.92}, "sites": [["Sr", "2e", 0.144, 0.25, 0.4168], ["Ca", "2e", 0.2325, 0.25, 0.8313], ["Ca", "2e", 0.5055, 0.25, 0.2613], ["Ca", "2e", 0.8277, 0.25, 0.9063], ["Co", "2e", 0.5396, 0.25, 0.9838]]}}, "notes_on_the_results": {"notes": ["The formation energy is relative to fcc Sr (ferromagnetic in r²SCAN, unlike the real metal; the moments lower that metal by about 8 meV per Sr atom), fcc Ca and ferromagnetic fcc Co (lower in r²SCAN than its usual form)."]}, "run_times": {"relaxation_and_ground_state": ["The learned potential PET-OMat, first guess at the structure, which DFT may not use (10 atoms): 7 s on 4 vCPUs (Intel Xeon).", "r²SCAN single point, 2 runs (10 atoms): 23 s (120 k-points, light settings) and 61 s (24 k-points, spin-polarised) on 4 vCPUs (Intel Xeon).", "r²SCAN single point, 10 runs (spin-polarised, light settings): from 25 s (10 atoms, 120 k-points) to 78 s (20 atoms, 60 k-points) on 16 vCPUs, summing to 6.2 min.", "r²SCAN relaxation, 6 runs (spin-polarised): from 51 s (10 atoms, 120 k-points, 6 steps) to 4.2 min (20 atoms, 60 k-points, 8 steps) on 16 vCPUs, summing to 14 min.", "r²SCAN single point (10 atoms, 120 k-points, spin-polarised, light settings): 5.4 min on 16 vCPUs (AMD EPYC).", "r²SCAN single point with band energies (20 atoms, 120 k-points, bands at 110 k-points, spin-polarised): 2.2 min on 16 vCPUs (AMD EPYC).", "Together these used 7.4 vCPU-hours."]}}